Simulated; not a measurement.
{"formula": "Pd5SnSe", "space_group": "P4/mmm", "property": "orbital make-up of the electronic states", "method": {"name": "r²SCAN, with Löwdin's projections of the states", "program": "our DFT code", "known_error": "In our tests on 61 crystals, our DFT code and VASP agreed within 0.05 eV on a centre and 1 point on a share nine times in ten, but another choice of orbitals often changes a share by 10 to 60% of itself, and typically moves a centre by 0.1 eV, or by 0.3 for an early metal's d and 0.7 for a metal's p."}, "notes": ["Our DFT code projects the states on free atoms' orbitals, made orthogonal by Löwdin's method, and our own script averages over energy, so counts and shares are approximate.", "A shell's centre is the mean energy of the middle 80% of its filled states, over all its element's atoms, and its marks are the means around their 10% and 90% points. Its count includes its share of the bonds, so a formally empty shell has one too.", "Energies are from the Fermi level, and states are counted down to −12 eV, or −17 for Sn 5s, Sn 5p and Se 4p. A shell may have gaps between its marks, so its centre is a mean and needn't be a level. Weight in a distant band can pull a mark far out, and the centre too.", "Densities of states are of both spins, and are converged to about 5%, except beside narrow peaks and in dips. Those at the Fermi level are averaged over about 0.1 eV, so beside a steep edge they take in its tail.", "The rest of the states lies in shells that aren't named, such as most elements' outer s, or in no orbital, as between the atoms. Most metals' empty p shells aren't projected on, so their neighbours' counts and shares take in part of that weight.", "These states are calculated without spin–orbit coupling, which would split Se 4p and Sn 5p."], "values": {"filled_shells": {"Pd 4d": {"electrons_per_atom": 9.3, "centre_eV": -3.07, "lower_mark_eV": -5.1, "upper_mark_eV": -1.4}, "Sn 5s": {"electrons_per_atom": 1.4, "centre_eV": -8.31, "lower_mark_eV": -9.7, "upper_mark_eV": -1.9}, "Sn 5p": {"electrons_per_atom": 2.5, "centre_eV": -4.37, "lower_mark_eV": -6.1, "upper_mark_eV": -1.1}, "Se 4p": {"electrons_per_atom": 4.3, "centre_eV": -5.42, "lower_mark_eV": -6.9, "upper_mark_eV": -1.1}}, "states_at_the_fermi_level_per_eV_per_atom": 0.67, "mean_states_per_eV_per_atom_in_ranges_from_the_fermi_level": {"−1.5 to 0 eV": 0.62, "−0.3 to 0 eV": 0.64, "0 to 0.3 eV": 0.55, "0 to 1.5 eV": 0.43}, "shares_at_the_fermi_level_percent": {"Pd 4d": 58, "Se 4p": 14, "Sn 5p": 14, "Sn 5s": 2, "the rest": 13}, "states_at_the_fermi_level_per_eV_per_atom_of_its_element": {"Pd 4d": 0.55, "Sn 5s": 0.076, "Sn 5p": 0.66, "Se 4p": 0.66}}, "structure": {"cell": {"a": 4.091, "c": 6.983}, "sites": [["Pd", "1a", 0, 0, 0], ["Pd", "4i", 0, 0.5, 0.275], ["Sn", "1c", 0.5, 0.5, 0], ["Se", "1b", 0, 0, 0.5]], "relaxed_in": "r²SCAN", "starting_structure": "a calculated one from the Alexandria database"}, "ground_state": {"method": "r²SCAN", "program": "our DFT code", "energy_above_hull_meV_per_atom": 43, "magnetic_order": "none"}, "notes_on_the_results": {"notes": ["Within 1.5 eV of the Fermi level the density of states, per eV and atom and averaged over about 0.1 eV, is highest (1.39) at −1.35 eV. Within 1.5 eV of the Fermi level it is lowest (0.14) at −0.70 eV."]}, "run_times": {"this_property": ["Our DFT code, r²SCAN single point with density of states (7 atoms, 405 k-points, 2,560-point k-mesh for the density of states): 44 s on 4 vCPUs (AMD EPYC)."]}}